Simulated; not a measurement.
{"formula": "V2Rh3Cu", "space_group": "Cmmm", "property": "Bader charges", "method": {"name": "r²SCAN, with Bader's analysis of the density", "program": "our DFT code", "known_error": "In our tests on over 100 crystals, our DFT code's and VASP's mean charges of an element differed by 0.01 e in the median, and by about 0.3 e at most, in perchlorates, where our DFT code's match a calculation with all the electrons."}, "notes": ["Sites are numbered by element in the order of the structure's list, and are given only where an element's atoms differ by 0.05 e or more.", "A Bader charge is not an oxidation state: in a salt it's usually smaller, and in an alloy it also counts how the atoms share the space.", "Our own script averages the atoms' charges, and gives any maximum of the density on a bond between two like atoms of a non-metal or metalloid to those atoms.", "Electrons between the atoms, as in an electride, count as an atom's unless the density has a maximum there.", "The remaining notes are on the crystal's structure and ground state.", "r²SCAN can give a metal moments that are too large, or that the real one lacks, and can choose the wrong order."], "caution": "The crystal's structure or ground state is in some doubt; see the notes after the results.", "values": {"mean_charges_e": {"V": 1.17, "Rh": -0.78, "Cu": -0.02}, "charges_of_unlike_sites_e": {"Rh1": -0.67, "Rh2": -0.83}, "mean_basin_volumes_Å3": {"V": 9.5, "Rh": 16.4, "Cu": 11.2}}, "structure": {"cell": {"a": 3.923, "b": 11.58, "c": 3.494}, "sites": [["V", "4i", 0, 0.3334, 0], ["Rh", "2c", 0.5, 0, 0.5], ["Rh", "4j", 0, 0.1671, 0.5], ["Cu", "2a", 0, 0, 0]], "relaxed_in": "r²SCAN", "starting_structure": "a calculated one from the Alexandria database"}, "ground_state": {"method": "r²SCAN", "program": "our DFT code", "energy_above_hull_meV_per_atom": 40, "magnetic_order": "antiferromagnetic", "kind_of_order_is_decided_in_this_method": false}, "notes_on_the_results": {"notes": ["The remaining notes are on the crystal's structure and ground state.", "The magnetic order is undecided, since the lowest states are too close to rank with confidence."]}, "run_times": {"this_property": ["Our DFT code, r²SCAN single point with Bader charges (12 atoms, 540 k-points, spin-polarised): 53 s on 16 vCPUs (Intel Xeon)."]}}